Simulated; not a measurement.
{"step": "C2H4* + O* → CH2CH* + OH*", "face": "Rh(100)", "about": "Part of a network of reactions for the thermal atomic layer deposition of Rh on itself. The slab was cut from the crystal at rev-vdW-DF2's lattice (a = 3.811 Å), and is 7.6 Å thick, with its lowest 60% of atoms held. In rev-vdW-DF2 its surface energy is 14% above that of the lowest face that was tried, (111). In rev-vdW-DF2's tests of this slab with Cl, CO and an adatom, a finer k-mesh than the energies' moved an energy of adsorption by up to 0.01 eV (0.6%), a wider cell (where the site was the same) by 0.007 eV (0.4%), and more held layers by 0.02 eV (1.1%), where the percentages are of those energies' mean size.", "method": "Plane-wave PAW DFT in our DFT code. rev-vdW-DF2 made the structures and vibrations, from starts that learned potentials proposed, and r²SCAN+rVV10, optB88-vdW and RPBE are single points on those structures. optB88-vdW is close kin to rev-vdW-DF2, so their agreement shows little, and RPBE has no dispersion, so it binds large fragments too weakly. A star marks what is adsorbed. Each fragment is alone in its cell on a clean face, where a film that grows is crowded and rough. Energies are electronic, with no zero-point energy unless they say so. The slab is Rh80, with its lowest 48 atoms held, in a cell of 1.16 nm² by 22.5 Å, with a dipole correction. Its k-mesh is 2×2 shifted for structures and 3×3 for energies, which are extrapolated from a Gaussian smearing of 0.2 eV. Each energy had a search for lower electronic states. rev-vdW-DF2's also tested for a magnet, and the other methods have spin only where it found one. Wavenumbers are with the slab held still, so by the reduced mass the stretch of a bond to one of its atoms is too low, by up to about half where that atom is much the lighter. Reactants and products are each at their lowest found, and apart, from runs that aren't among those timed here. Atoms count as bonded within 1.22 times the sum of their covalent radii plus 0.1 Å, and hollows of different stacking aren't told apart.", "search": "The learned potential PET-MAD began 18 scans and 40 guesses with the bonds half made, and refined the lowest, which it also tried at 24 other places. Another learned potential climbed from 32 copies of the lowest tops. DFT tried 3 of the lowest paths, and a lower one may exist. Moves between sites and conformers are taken to be faster than the step. One calculator jumped between all these structures, which is the likely cause of any warning on its trajectory's energy.", "known_errors": ["Against 15 barriers of small molecules on Ru, Rh, Ir and NiAl, derived from measurements (three are those of functionals that match molecular beams, one of them RPBE), the mean absolute error was 0.41 eV (46% of the mean size) in rev-vdW-DF2, 0.50 (55%) in r²SCAN+rVV10, 0.35 (39%) in optB88-vdW and 0.16 (18%) in RPBE. On average rev-vdW-DF2 put the 7 from the gas 0.56 eV (77%) too low, the 5 splittings on the surface 0.29 eV (31%) too low and the 3 recombinations 0.28 eV (22%) too high. In rev-vdW-DF2, 29 differences between them of over 0.2 eV (0.87 on average) were 58% off, and 86% had the right sign. So rev-vdW-DF2 missed our pass mark (0.2 eV and 25%, with differences under 50% off and 85% right in sign). RPBE met it. Trends between faces are barely tested. No measured case had a halogen, a precursor or a large ligand, or was on Mo or a silicide.", "A random 162 steps were searched again on PET-MAD alone, about three times as hard and from another seed. In rev-vdW-DF2 its top was over 0.1 eV lower (about 14% of a typical barrier) in 24, and that much higher in 11. Only 10 of the lower ones were converged saddles that lead to the products, and those were at most 0.5 eV lower.", "As a test of the program alone, VASP made r²SCAN+rVV10 single points on the same structures for 1099 steps of smaller fragments without spin. Its barriers differed from our DFT code's by a mean 0.004 eV (0.6% of their mean size), and by at most 0.03."], "outcome": "The top is a saddle that was converged on DFT's forces, with a negative curvature along its mode. DFT relaxations from its two sides gave the structures before and after it. Those could stop at 0.05 eV/Å, so either may be a shelf and no true minimum.", "top_above_the_reactants_eV": {"rev-vdW-DF2": 1.07, "r²SCAN+rVV10": 1.13, "optB88-vdW": 1.14, "RPBE": 1.14, "range": "0.07 eV, 6% of their mean size (0.07 eV without RPBE)"}, "reaction_energy_eV": {"rev-vdW-DF2": -0.23, "r²SCAN+rVV10": -0.29, "optB88-vdW": -0.13, "RPBE": -0.15, "range": "0.16 eV, 80% of their mean size (0.16 eV without RPBE)", "signs": "agree"}, "rates": {"about": "By transition-state theory, at kT/h over the highest in free energy of the top and the two sides, with no tunnelling, diffusion or count of equivalent paths. Where two fragments meet, a constant is per site, and is to be multiplied by both coverages. The adsorbate's atoms vibrate harmonically on a rigid slab, with imaginary modes and those under 50 cm⁻¹ raised to that, which understates the entropy of what is loosely bound.", "°C": [200, 300, 400], "forward": {"rev-vdW-DF2_zero_point_change_to_the_top_eV": -0.11, "rev-vdW-DF2_prefactor_over_the_top_at_300_°C_per_s": "7.5e+11", "log10_rate_constant_per_s": {"rev-vdW-DF2": [1.7, 3.5, 4.7], "r²SCAN+rVV10": [1.1, 3.0, 4.3], "optB88-vdW": [1.0, 2.9, 4.2], "RPBE": [1.0, 2.9, 4.2], "range": [0.7, 0.6, 0.5], "range_without_RPBE": [0.7, 0.6, 0.5]}}, "backward": {"rev-vdW-DF2_zero_point_change_to_the_top_eV": -0.06, "rev-vdW-DF2_prefactor_over_the_top_at_300_°C_per_s": "6.2e+12", "log10_rate_constant_per_s": {"rev-vdW-DF2": [-0.4, 1.9, 3.5], "r²SCAN+rVV10": [-1.6, 0.9, 2.7], "optB88-vdW": [0.0, 2.2, 3.8], "RPBE": [-0.2, 2.0, 3.7], "range": [1.6, 1.3, 1.1], "range_without_RPBE": [1.6, 1.3, 1.1]}}}, "in_rev-vdW-DF2": {"apart": {"C2H4*": "C to 1 Rh (×2)", "O*": "O to 4 Rh", "CH2CH*": "C to 2 Rh (×2); H to 1 Rh", "OH*": "O to 2 Rh"}, "along_the_path": {"before": {"eV_against_the_top_on_the_structures_mesh": -0.88, "parting_C4–H5_Å": 1.1, "forming_H5–O7_Å": 2.41, "bonded": "C to 1 Rh; C to 2 Rh; O to 2 Rh"}, "top": {"eV_against_the_top_on_the_structures_mesh": 0.0, "parting_C4–H5_Å": 1.39, "forming_H5–O7_Å": 1.23, "bonded": "C to 1 Rh; C to 2 Rh; O to 2 Rh"}, "after": {"eV_against_the_top_on_the_structures_mesh": -0.87, "parting_C4–H5_Å": 3.33, "forming_H5–O7_Å": 0.98, "bonded": "C to 1 Rh; C to 3 Rh; O to 2 Rh"}}, "at_the_top": {"bonds_to_the_slab_Å": {"C1–Rh(s)": [2.13], "C4–Rh(s)": [2.17, 2.2], "O7–Rh(s)": [1.98, 1.99]}, "own_bonds_Å": {"C1–H2": 1.09, "C1–H3": 1.1, "C1–C4": 1.43, "C4–H5": 1.39, "C4–H6": 1.11, "H5–O7": 1.23}, "bader_charge_e": -0.75, "bader_charges_e": {"C1": -0.09, "H2": 0.06, "H3": 0.04, "C4": -0.39, "H5": 0.41, "H6": 0.05, "O7": -0.84}, "work_function_eV": {"clean": 5.37, "with_it": 5.14}, "d_band_centre_of_the_bonded_atoms_when_clean_eV": -1.69, "largest_move_of_a_slab_atom_Å": 0.15, "wavenumbers_cm-1": "1469i 134 184 227 351 368 377 485 533 633 780 891 925 1061 1145 1171 1321 1421 2876 2986 3065", "structure_Å": "C1 0.00 0.00 2.22; H2 0.45 0.97 2.45; H3 0.42 -0.85 2.77; C4 -1.36 -0.08 1.76; H5 -1.61 1.29 1.73; H6 -1.90 -0.96 2.15; O7 -1.40 2.47 1.48; Rh(s) 0.08 -0.16 0.10; Rh(s) -2.72 -0.09 0.08; Rh(s) -2.79 2.65 0.08; Rh(s) 0.02 2.62 0.09"}}, "run_times": ["a search for a fragment's poses with the learned potential PET-MAD (86 atoms): 237 s on 16 vCPUs (AMD EPYC).", "a search for a step's saddles with the learned potential PET-MAD (87 atoms): 2,345 s on 16 vCPUs (Intel Xeon).", "rev-vdW-DF2 search for a saddle and its ends in our DFT code, with the learned potential PET-MAD choosing the steps (87 atoms): 1,746 s on 16 vCPUs (AMD EPYC).", "rev-vdW-DF2 relaxation of a slab in our DFT code (80 atoms): 67 s on 16 vCPUs (Intel Xeon).", "rev-vdW-DF2 single point on a slab in our DFT code, with a search for lower electronic states, 3 runs (80 to 87 atoms): 26 to 531 s each on 16 vCPUs (AMD EPYC).", "r²SCAN+rVV10 single point on a slab in our DFT code, with a search for lower electronic states, 2 runs (80 to 87 atoms): 309 to 421 s each on 16 vCPUs (Intel Xeon).", "optB88-vdW single point on a slab in our DFT code, with a search for lower electronic states, 2 runs (80 to 87 atoms): 52 to 98 s each on 16 vCPUs (AMD EPYC, Intel Xeon).", "RPBE single point on a slab in our DFT code, with a search for lower electronic states, 2 runs (80 to 87 atoms): 41 to 83 s each on 16 vCPUs (Intel Xeon).", "searches for saddles and their ends with a learned potential, and not DFT (87 atoms): 23 s on one shared H100.", "rev-vdW-DF2 force constants of an adsorbate by finite differences in our DFT code, 2 runs (87 atoms): 608 to 929 s each on 16 vCPUs (Intel Xeon)."]}